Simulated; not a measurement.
{"formula": "C2H9N4O4P", "space_group": "Cc", "property": "band gap", "method": {"name": "HSE06, without phonons or spin–orbit coupling, but for the values that name the coupling", "program": "dft", "known_error": "In our tests on crystals of molecules or rare-gas atoms, HSE06's gap was 2 to 4.6 eV narrower than our G₀W₀'s and 3.8 narrower than one measured band gap, though 0.3 above one edge of absorption."}, "notes": ["Coordinates of k are in the reciprocal axes of the conventional cell."], "values": {"band_gap_eV": 6.5, "gap_type": "direct", "valence_top_at": "zone-boundary point k = (0.5, 0.5, 0)", "conduction_bottom_at": "zone-boundary point k = (0.5, 0.5, 0)", "least_direct_gap_eV": 6.5, "band_gap_with_spin_orbit_eV": 6.5}, "structure": {"cell": {"a": 6.632, "b": 6.621, "c": 16.067, "beta": 97.04}, "sites": [["C", "4a", 0, 0.0232, 0], ["C", "4a", 0.2398, 0.4412, 0.0889], ["H", "4a", 0.0565, 0.091, 0.6177], ["H", "4a", 0.067, 0.3374, 0.173], ["H", "4a", 0.2513, 0.0583, 0.9398], ["H", "4a", 0.2195, 0.4139, 0.4452], ["H", "4a", 0.3019, 0.0167, 0.5426], ["H", "4a", 0.3299, 0.2898, 0.2001], ["H", "4a", 0.3777, 0.4008, 0.7834], ["H", "4a", 0.4219, 0.3572, 0.3851], ["H", "4a", 0.454, 0.0412, 0.3193], ["P", "4a", 0.2643, 0.2226, 0.7717], ["O", "4a", 0.0531, 0.2616, 0.7953], ["O", "4a", 0.0974, 0.4934, 0.5394], ["O", "4a", 0.2776, 0.1422, 0.6851], ["O", "4a", 0.3781, 0.0772, 0.841], ["N", "4a", 0.1969, 0.0256, 0.9947], ["N", "4a", 0.2135, 0.349, 0.1607], ["N", "4a", 0.3679, 0.4196, 0.4358], ["N", "4a", 0.4405, 0.4579, 0.0732]], "relaxed_in": "r²SCAN+rVV10", "starting_structure": "a measured one from the Crystallography Open Database"}, "ground_state": {"method": "r²SCAN+rVV10", "program": "dft", "energy_above_hull_meV_per_atom": 85, "band_gap_eV": 5.43, "magnetic_order": "none"}, "notes_on_the_results": {"notes": ["The conduction bands are as low at a point near k = (0.68, 0, −0.22), to within 0.01 eV.", "Spin–orbit coupling doesn't change the gap in r²SCAN on this structure, and so is taken not to change HSE06's.", "The remaining notes are on the crystal's structure and ground state.", "Its volume ends 6% smaller than in the measured structure from which it began. The calculation leaves out thermal and zero-point expansion."]}, "run_times": {"this_property": ["HSE06 single point with band energies (40 atoms, 15 k-points, bands at 6 k-points): 29 s on 16 vCPUs (AMD EPYC).", "r²SCAN single point (40 atoms, 32 k-points): 13 s on 4 vCPUs (AMD EPYC).", "r²SCAN single point (40 atoms, 120 k-points): 12 s on 16 vCPUs (AMD EPYC).", "r²SCAN single point with band energies, 2 runs (40 atoms, 32 k-points): 15 s (bands at 79 k-points) and 15 s (bands at 42 k-points) on 16 vCPUs (AMD EPYC).", "r²SCAN+SOC single point with band energies (40 atoms, 32 k-points, with a search for the band edges over many further k-points): 67 s on 16 vCPUs (AMD EPYC).", "Together these used 38 vCPU-minutes.", "Of these, the runs added for a study of the band edges with spin–orbit coupling (methods run: r²SCAN, r²SCAN+SOC) used 30 vCPU-minutes.", "A calculation may also rest on runs that weren't added for it."]}}